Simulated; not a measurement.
{"formula": "LiFeF6", "space_group": "P4_2nm", "property": "magnetic ground state among collinear orders", "method": {"name": "r²SCAN+U (U = 2.5 eV on Fe)", "program": "dft", "known_error": "On oxides and halides with a U in our tests, it told rightly whether a magnet has a net moment or is an antiferromagnet in 158 of 184, missed measured ordered moments by 0.3 μB on average, and gave an order to 10 of 11 that really have none. Its competing phases and elements may have used any of our builds. Put on one zero, their energies agreed within 0.13 meV per atom in nine of ten, but about one magnetic run in fifty ended in another state."}, "notes": ["The moments are spins alone, and a site's is that within a sphere whose radius is about 0.4 of its atom's shortest bond.", "A label such as F2 counts that element's sites, in the structure's order.", "In our tests on five chlorides and bromides, the gap in r²SCAN with a U was up to 1.5 eV too narrow. We have tested no fluoride, whose gap may be several eV too narrow."], "caution": "Some of these results are doubtful; see the notes after them.", "values": {"magnetic_order": "ferromagnetic", "kind_of_order_is_decided_in_this_method": false, "net_moment_μB_per_formula_unit": 3.0, "magnetisation_T": 0.38, "site_moments_μB": {"Fe": 2.51, "F2": 0.05, "F3": 0.03}, "list_of_orders": [{"order": "parallel spins", "energy_meV_per_magnetic_atom": 0}, {"order": "spins opposed in all of the Fe–Fe pairs at 4.67 Å and half at 5.35 Å", "energy_meV_per_magnetic_atom": 0.0}, {"order": "spins opposed in half of the Fe–Fe pairs at 4.67 Å and half at 5.35 Å", "energy_meV_per_magnetic_atom": 0.5}, {"order": "spins opposed in none of the Fe–Fe pairs at 4.67 Å and half at 5.35 Å", "energy_meV_per_magnetic_atom": 1.1}]}, "structure": {"cell": {"a": 4.669, "c": 8.422}, "sites": [["Li", "2a", 0, 0, 0], ["Fe", "2a", 0, 0, 0.3539], ["F", "4c", 0.1816, 0.1816, 0.2016], ["F", "4c", 0.1904, 0.1904, 0.4992], ["F", "4c", 0.2341, 0.2341, 0.8544]], "relaxed_in": "r²SCAN+U (U = 2.5 eV on Fe)", "starting_structure": "a calculated one from the Materials Project"}, "ground_state": {"method": "r²SCAN+U", "program": "dft", "energy_above_hull_meV_per_atom": 9}, "notes_on_the_results": {"notes": ["By their coarse meshes of k-points, the list's energies can be several meV off.", "In a separate calculation of its elastic constants at 0 K, a strain lowered the structure's energy, so it came out mechanically unstable. These values are for it undistorted.", "The crystal lies 9 meV per atom above another structure of this formula, one built by analogy with a form of LiMnF₆, in space group R-3.", "The magnetic order is undecided, since the lowest states are too close to rank with confidence. One of them has opposed spins and no net moment, and the values are for another.", "This is the lowest state found from 13 collinear starts. The list's distances and energies, per Fe, are from rougher runs with fewer k-points, on the structure relaxed from parallel spins. With the full k-points, and relaxed only where that promised a gain, the best other state lies within 0.1 meV per Fe of it. An order that turns over less often, as with two layers up and two down, or unevenly, as with one spin in four, lies closer to parallel spins, at 0.0 meV per Fe with the full k-points, but isn't counted as the best other state. The gap depends on the order: in r²SCAN+U and on the same k-points, another state, with opposed spins and no net moment, has a gap that is 0.10 eV wider. In the rougher runs, an opposed order at +0.5 meV per Fe has a gap in r²SCAN+U that is 0.17 eV wider than parallel spins'. The list leaves out further states, from +2.1 up."]}}